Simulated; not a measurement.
{"formula": "MnSc2HfS6", "space_group": "R3", "property": "relaxed structure and formation energy", "method": {"name": "r²SCAN", "program": "dft", "known_error": "On compounds other than oxides and halides in our tests, it missed measured formation enthalpies by 0.06 eV per atom and volumes by 1.6% on average. Its competing phases and elements may have used any of our builds. Put on one zero, their energies agreed within 0.13 meV per atom in nine of ten, but about one magnetic run in fifty ended in another state."}, "notes": ["A learned potential took the relaxation's first steps, and DFT finished it. No distortion of lower symmetry was looked for, except any that an order of spins or orbitals brings, so the crystal may be unstable against one.", "The values with spin–orbit coupling rest on a further run, with no atom moved and the spins started along c. All the others leave it out.", "The hull is built from a list of measured and predicted phases of these elements, in the same method. Most of those were relaxed by a learned potential and then loosely by DFT, which in a few left the potential's cell as it was.", "In our tests the cohesive energies of 22 transition metals missed by 0.4 eV per atom on average, and a compound carries its elements' errors in proportion.", "A label such as Sc1 counts that element's sites, in the structure's order.", "Our list of phases has no other structure of this formula, so none was compared.", "Its gap is called direct or indirect in the zone of the magnetic cell, which is twice as large as the crystal's primitive cell and folds its bands.", "r²SCAN can choose the wrong magnetic order, or give one to a crystal that really has none."], "caution": "Some of these results are doubtful; see the notes after them.", "values": {"formation_energy_eV_per_atom": -1.817, "energy_above_hull_meV_per_atom": 57, "cohesive_energy_eV_per_atom": 5.35, "band_gap_eV": 1.64, "gap_is_direct": false, "least_direct_gap_eV": 1.69, "density_g_per_cm3": 4.11, "volume_Å3_per_atom": 20.86, "magnetic_order": "antiferromagnetic", "kind_of_order_is_decided_in_this_method": true, "net_moment_μB_per_formula_unit": 0.0, "formation_energy_with_spin_orbit_eV_per_atom": -1.816, "band_gap_with_spin_orbit_eV": 1.61, "dimensions_of_bonding": 3, "is_polar": true, "nearest_neighbours_Å": {"Hf–S": 2.51, "Mn–S": 2.52, "Sc–S": 2.55}, "neighbours": {"Mn": "6 S (3 at 2.52 and 3 at 2.67 Å) [MnS₆ octahedron, angles 81 to 100°]", "Sc1": "6 S (3 at 2.55 and 3 at 2.60 Å) [ScS₆ octahedron, angles 84 to 97°]", "Sc2": "6 S (3 at 2.56 and 3 at 2.61 Å) [ScS₆ octahedron, angles 82 to 99°]", "Hf": "6 S (3 at 2.51 and 3 at 2.58 Å) [HfS₆ octahedron, angles 83 to 97°]", "S1": "1 Mn at 2.52 Å, 2 Sc at 2.55 and 2.61 Å and 1 Hf at 2.58 Å", "S2": "1 Hf at 2.51 Å, 2 Sc at 2.56 and 2.60 Å and 1 Mn at 2.67 Å"}, "shortest_distances_of_other_pairs_Å": {"Sc–Hf": 3.36, "Mn–Sc": 3.42}, "lowest_mixture_of_other_formulas": [{"formula": "MnSc2S4", "space_group": "Fd-3m", "share_of_atoms": 0.7, "formation_energy_eV_per_atom": -1.903, "structure_is_from": "the Materials Project"}, {"formula": "HfS2", "space_group": "P-3m1", "share_of_atoms": 0.3, "formation_energy_eV_per_atom": -1.804, "structure_is_from": "the Materials Project"}], "energy_above_that_mixture_meV_per_atom": 57}, "structure": {"cell": {"a": 6.414, "c": 17.565}, "sites": [["Mn", "3a", 0, 0, 0], ["Sc", "3a", 0, 0, 0.1947], ["Sc", "3a", 0, 0, 0.6974], ["Hf", "3a", 0, 0, 0.5062], ["S", "9b", -0.0024, 0.3073, 0.6007], ["S", "9b", 0.0095, 0.6916, 0.1005]], "relaxed_in": "r²SCAN", "before_relaxation": {"source": "a calculated one from the Alexandria database", "space_group": "R3", "cell": {"a": 6.414, "c": 17.587}, "sites": [["Mn", "3a", 0, 0, 0], ["Sc", "3a", 0, 0, 0.193], ["Sc", "3a", 0, 0, 0.6956], ["Hf", "3a", 0, 0, 0.5054], ["S", "9b", 0.0008, 0.3105, 0.5994], ["S", "9b", 0.0107, 0.6927, 0.0986]]}}, "notes_on_the_results": {"notes": ["Through its 6 S, Mn shares a face with 1 Sc, edges with 3 Sc, and corners with 3 Sc and 6 Hf. Through its 6 S, Sc1 shares a face with 1 Mn, edges with 3 Hf, and corners with 3 Mn and 6 Sc (Sc–S–Sc 131 to 134°). Through its 6 S, Sc2 shares a face with 1 Hf, edges with 3 Mn, and corners with 6 Sc (Sc–S–Sc 131 to 134°) and 3 Hf. Through its 6 S, Hf shares a face with 1 Sc, edges with 3 Sc, and corners with 6 Mn and 3 Sc.", "The formation energy is relative to antiferromagnetic δ-Mn (lower in r²SCAN than its usual form), hcp Sc (ferromagnetic in r²SCAN, unlike the real metal; the moments lower that metal by about 40 meV per Sc atom), hcp Hf and orthorhombic S₈.", "Without a U, the gap in r²SCAN of a compound with moments on an open d shell can be several times too narrow."]}, "run_times": {"relaxation_and_ground_state": ["The learned potential PET-OMat, first guess at the structure, which DFT may not use (10 atoms): 9 s on 4 vCPUs (AMD EPYC).", "r²SCAN single point, 3 runs (spin-polarised): from 15 s (10 atoms, 4×4×4 k-mesh, light settings) to 18 s (20 atoms, 32 k-points, light settings) on 4 vCPUs (AMD EPYC), summing to 50 s.", "r²SCAN single point, 4 runs (spin-polarised): from 14 s (20 atoms, 32 k-points, light settings) to 17 s (10 atoms, 6×6×6 k-mesh) on 16 vCPUs (AMD EPYC), summing to 62 s.", "r²SCAN relaxation (10 atoms, 4×4×4 k-mesh, spin-polarised, 6 steps): 11 s on 16 vCPUs (AMD EPYC).", "r²SCAN single point with band energies, 5 runs (20 atoms, spin-polarised): from 11 s (25 k-points, bands at 10 k-points) to 31 s (108 k-points, bands at 51 k-points) on 16 vCPUs (AMD EPYC), summing to 1.9 min.", "r²SCAN+SOC single point with band energies (20 atoms, 25 k-points, bands at 10 k-points): 26 s on 16 vCPUs (AMD EPYC).", "Together these used 60 vCPU-minutes."]}}